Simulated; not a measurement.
{"formula": "CoRu5Al6", "space_group": "Immm", "property": "plasma frequency and Fermi velocity", "method": {"name": "r²SCAN", "program": "The DFT code and BoltzTraP2 26.3.1", "known_error": "In our tests on 28 metals, its plasma frequencies missed the measured ones by 13% in the median and were mostly too high, most of all in the magnets Fe and FeSn, at 1.7 and 2.6 times the measured."}, "notes": ["BoltzTraP2 interpolated the bands from 11144 irreducible k-points. The sums over the Fermi surface are at 300 K, without spin–orbit coupling. The plasma frequency is Drude's, unscreened. All electrons are taken to have one mean free path λ, which isn't calculated. Correlations that make electrons heavier are left out.", "These are the figures of the magnetic order that is given, and can change much with that order.", "The remaining notes are on the crystal's structure and ground state.", "r²SCAN puts the magnetic metals Cr, Fe and Co too low in energy beside many of their compounds, so one that has been made can seem unstable, most of all where that element is among its competing phases."], "caution": "Some of these results are doubtful; see the notes after them.", "structure": {"cell": {"a": 4.185, "b": 5.95, "c": 12.546}, "sites": [["Co", "2a", 0, 0, 0], ["Ru", "2d", 0.5, 0, 0.5], ["Ru", "4i", 0, 0, 0.334], ["Ru", "4j", 0.5, 0, 0.1639], ["Al", "4h", 0, 0.2524, 0.5], ["Al", "8l", 0, 0.2484, 0.1663]], "relaxed_in": "r²SCAN", "starting_structure": "a calculated one from the Alexandria database"}, "values": {"plasma_frequency_eV": 4.4, "rms_fermi_velocity_1e5_m_per_s": 3.43, "resistivity_times_mean_free_path_1e-16_ohm_m2": 10.1, "lowest_plasma_frequency_eV": 4.21, "highest_plasma_frequency_eV": 4.69, "resistivity_times_mean_free_path_along_best_axis_1e-16_ohm_m2": 9.52, "resistivity_times_mean_free_path_along_worst_axis_1e-16_ohm_m2": 10.4}, "ground_state": {"method": "r²SCAN", "program": "dft", "energy_above_hull_meV_per_atom": 9, "magnetic_order": "antiferromagnetic"}, "notes_on_the_results": {"notes": ["The plasma frequency is 4.69 eV along c, 4.29 along a and 4.21 along b, with a root mean square of 4.40. On their own k-mesh, these sums have 0.82 states per eV and atom at the Fermi level.", "The resistivity times λ is 9.52 × 10⁻¹⁶ Ω m² along c, 10.3 along b and 10.4 along a, with a harmonic mean of 10.1.", "These figures aren't quite converged: between the two densest k-meshes that were used, the lowest, the middle and the highest plasma frequency differ by 0.15, 0.16 and 0.17 eV, and their root mean square by 4%.", "The remaining notes are on the crystal's structure and ground state.", "Only some starts reach its moments, and DFT often gives such a metal moments that the real one lacks, so this one's may not be real."]}, "run_times": {"this_property": ["r²SCAN single point with band energies, 57 runs (24 atoms, 288 k-points, spin-polarised): from 50 s (bands at 77 k-points) to 2.1 min (bands at 320 k-points) on 16 vCPUs (AMD EPYC), summing to 93 min.", "BoltzTraP2, band interpolation and Boltzmann transport, 4 runs (24 atoms): from 6 s (28 bands, 77 irreducible k-points) to 24 s (30 bands, 1,411 irreducible k-points) on 4 vCPUs (AMD EPYC), summing to 50 s.", "BoltzTraP2, band interpolation and Boltzmann transport, 2 runs (24 atoms, 30 bands): 55 s (4,069 irreducible k-points) and 6.2 min (11,144 irreducible k-points) on 32 vCPUs (AMD EPYC).", "Together these used 29 vCPU-hours."]}}